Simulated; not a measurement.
{"formula": "Cu3Co3Te2O16", "space_group": "P1", "property": "Bader charges", "method": {"name": "r²SCAN+U (U = 2.3 eV on Co), with Bader's analysis of the density", "program": "our DFT code", "known_error": "In our tests on over 100 crystals, our DFT code's and VASP's mean charges of an element differed by 0.01 e in the median, and by about 0.3 e at most, in perchlorates, where our DFT code's match a calculation with all the electrons."}, "notes": ["Sites are numbered by element in the order of the structure's list, and are given only where an element's atoms differ by 0.05 e or more.", "A Bader charge is not an oxidation state: in a salt it's usually smaller, and in an alloy it also counts how the atoms share the space.", "Our own script averages the atoms' charges, and gives any maximum of the density on a bond between two like atoms of a non-metal or metalloid to those atoms.", "The values leave out spin–orbit coupling.", "The remaining notes are on the crystal's structure and ground state.", "r²SCAN binds monovalent Cu in oxides too weakly against divalent Cu and the metal, by about 0.1 eV for each Cu atom in our test against measurement. So it makes Cu₂O unstable against CuO and Cu, though the real one is stable.", "r²SCAN+U can choose the wrong magnetic order, or give one to a crystal that really has none."], "caution": "The crystal's structure or ground state is in some doubt; see the notes after the results.", "values": {"mean_charges_e": {"Cu": 1.47, "Co": 1.56, "Te": 3.36, "O": -0.99}, "charges_of_unlike_sites_e": {"O1": -1.11, "O2": -0.87, "O3": -1.01, "O4": -0.97, "O5": -0.94, "O6": -0.95, "O7": -1.11, "O8": -0.86, "O9": -1.11, "O10": -1.11, "O11": -0.99, "O12": -0.82, "O13": -0.8, "O14": -0.97, "O15": -1.1, "O16": -1.1}, "mean_basin_volumes_Å3": {"Cu": 7.4, "Co": 7.1, "Te": 8.9, "O": 12.0}}, "structure": {"cell": {"a": 5.684, "b": 5.711, "c": 8.985, "alpha": 91.24, "beta": 89.73, "gamma": 119.94}, "sites": [["Cu", "1a", 0, 0, 0], ["Cu", "1a", 0.1661, 0.8301, 0.4998], ["Cu", "1a", 0.6598, 0.8286, 0.4973], ["Co", "1a", 0.493, 0.4916, 0.9971], ["Co", "1a", 0.6621, 0.3238, 0.4977], ["Co", "1a", 1.0003, 0.4924, -0.0024], ["Te", "1a", 0.1679, 0.33, 0.7226], ["Te", "1a", 0.4995, 0.0014, 0.22], ["O", "1a", 0.1621, 0.8279, 0.1157], ["O", "1a", 0.1708, 0.3397, 0.0995], ["O", "1a", 0.3153, 0.6266, 0.8752], ["O", "1a", 0.3225, 0.186, 0.8697], ["O", "1a", 0.3412, 0.6992, 0.3644], ["O", "1a", 0.3563, 0.1595, 0.3693], ["O", "1a", 0.5014, 0.495, 0.6173], ["O", "1a", 0.493, 0.0058, 0.6007], ["O", "1a", 0.6635, 0.8243, 0.1183], ["O", "1a", 0.666, 0.3331, 0.1135], ["O", "1a", 0.7971, 0.1528, 0.369], ["O", "1a", 0.8342, 0.65, 0.4014], ["O", "1a", 0.826, 0.6516, 0.9049], ["O", "1a", 0.8662, 0.1848, 0.8704], ["O", "1a", 0.9928, 0.4899, 0.6195], ["O", "1a", 0.997, 0.9911, 0.6183]], "relaxed_in": "r²SCAN+U (U = 2.3 eV on Co)", "starting_structure": "a calculated one from the Materials Project"}, "ground_state": {"method": "r²SCAN+U", "program": "our DFT code", "energy_above_hull_meV_per_atom": 115, "magnetic_order": "antiferromagnetic"}, "notes_on_the_results": {"notes": ["The remaining notes are on the crystal's structure and ground state.", "One compound that might be among its lowest competing phases, Cu₅Co₁₉O₃₂ (structure by analogy, space group R3m, with 56 atoms in its primitive cell), went uncalculated, so the energy above the hull may be too low.", "The ground state's band edges weren't searched for again with spin–orbit coupling, so its gap with that may be too wide.", "The crystal has moments on Cu, which has no U, and in our tests on such compounds so narrow a gap in r²SCAN+U was typically a seventh of HSE06's."]}, "run_times": {"this_property": ["Our DFT code, r²SCAN+U single point with Bader charges (48 atoms, 84 k-points, spin-polarised): 14 min on 16 vCPUs (AMD EPYC)."]}}